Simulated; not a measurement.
{"formula": "Co2PaUO8", "space_group": "I-4m2", "property": "relaxed structure and formation energy", "method": {"name": "r²SCAN+U (U = 2.3 eV on Co and 1 eV on uranium)", "program": "dft", "known_error": "On oxides and halides of Ce and uranium in our tests, it missed measured formation enthalpies by 0.04 eV per atom on average."}, "notes": ["A learned potential took the relaxation's first steps, and DFT finished it. No distortion of lower symmetry was looked for, except any that an order of spins or orbitals brings, so the crystal may be unstable against one.", "The values with spin–orbit coupling rest on a further run, with no atom moved and the spins started along c. All the others leave it out.", "The hull is built from a list of measured and predicted phases of these elements, in the same method. Most of those were relaxed by a learned potential and then loosely by DFT, which in a few left the potential's cell as it was.", "The energies of the metals with a U, and of O₂, F₂ and Cl₂, each have a shift that is fitted to measured formation enthalpies.", "A label such as Co1 counts that element's sites, in the structure's order.", "Our list of phases has no other structure of this formula, so none was compared.", "Few compounds of Pa have been made, so a missing competing phase is likelier than usual.", "Protactinium and uranium have no stable isotopes, so this crystal is radioactive.", "The formation energy isn't corrected for spin–orbit coupling.", "In our tests on oxides, the gap in r²SCAN with a U missed measured ones by 0.5 eV on average, and was about as often too wide as too narrow.", "r²SCAN+U can choose the wrong magnetic order, or give one to a crystal that really has none."], "caution": "Some of these results are doubtful; see the notes after them.", "values": {"formation_energy_eV_per_atom": -2.603, "energy_above_hull_meV_per_atom": 101, "band_gap_eV": 1.09, "gap_is_direct": false, "least_direct_gap_eV": 1.32, "density_g_per_cm3": 7.53, "volume_Å3_per_atom": 13.14, "magnetic_order": "ferrimagnetic", "kind_of_order_is_decided_in_this_method": true, "net_moment_μB_per_formula_unit": 1.0, "band_gap_with_spin_orbit_eV": 1.01, "dimensions_of_bonding": 3, "is_polar": false, "nearest_neighbours_Å": {"Co–O": 1.84, "U–O": 2.06, "Pa–O": 2.15}, "neighbours": {"Co1": "4 O at 1.94 Å [CoO₄, with angles of 89 and 120°]", "Co2": "4 O at 1.84 Å [CoO₄, with angles of 88 and 121°]", "Pa": "8 O (4 at 2.15 and 4 at 2.45 Å)", "U": "8 O (4 at 2.06 and 4 at 2.45 Å)", "O1": "1 Co at 1.94 Å, 1 U at 2.06 Å and 1 Pa at 2.45 Å", "O2": "1 Co at 1.84 Å, 1 Pa at 2.15 Å and 1 U at 2.45 Å"}, "shortest_distances_of_other_pairs_Å": {"Co–Pa": 3.42, "Co–U": 3.42, "Co–Co": 3.8, "Pa–U": 3.8}, "lowest_mixture_of_other_formulas": [{"formula": "Co3O4", "space_group": "Fd-3m", "share_of_atoms": 0.35, "formation_energy_eV_per_atom": -1.309, "structure_is_from": "the Materials Project"}, {"formula": "Pa2O5", "space_group": "R-3m", "share_of_atoms": 0.233, "formation_energy_eV_per_atom": -3.954, "structure_is_from": "our own calculations"}, {"formula": "CoU3O10", "space_group": "P-1", "share_of_atoms": 0.233, "formation_energy_eV_per_atom": -2.911, "structure_is_from": "our own calculations"}, {"formula": "PaU2O8", "space_group": "Pmma", "share_of_atoms": 0.183, "formation_energy_eV_per_atom": -3.517, "structure_is_by_analogy": true}], "energy_above_that_mixture_meV_per_atom": 101}, "structure": {"cell": {"a": 6.794, "c": 6.834}, "sites": [["Co", "2a", 0, 0, 0], ["Co", "2c", 0, 0.5, 0.25], ["Pa", "2b", 0, 0, 0.5], ["U", "2d", 0, 0.5, 0.75], ["O", "8i", 0.2005, 0, 0.2021], ["O", "8i", 0.3121, 0, 0.5562]], "relaxed_in": "r²SCAN+U (U = 2.3 eV on Co and 1 eV on uranium)", "before_relaxation": {"source": "a calculated one from the Alexandria database", "space_group": "I-4m2", "cell": {"a": 6.849, "c": 6.838}, "sites": [["Co", "2a", 0, 0, 0], ["Co", "2c", 0, 0.5, 0.25], ["Pa", "2b", 0, 0, 0.5], ["U", "2d", 0, 0.5, 0.75], ["O", "8i", 0.201, 0, 0.2011], ["O", "8i", 0.3111, 0, 0.5571]]}}, "notes_on_the_results": {"notes": ["Through its 4 O, Co1 shares edges with 2 Pa, and corners with 4 U. Through its 4 O, Co2 shares edges with 2 U, and corners with 4 Pa. Through its 8 O, Pa shares edges with 2 Co and 4 U, and corners with 4 Co. Through its 8 O, U shares edges with 2 Co and 4 Pa, and corners with 4 Co.", "The formation energy is relative to Co's fitted energy, tetragonal Pa, uranium's fitted energy and O₂'s fitted energy.", "Occupations of the d and f shells' natural orbitals, out of 1 for each spin, with U = 2.3 eV on Co and 1 eV on uranium: Co1, majority 0.99 × 3, 0.98 × 2 and minority 0.99, 0.97, 0.12 × 2, 0.07; Co2, majority 1.00, 0.99 × 4 and minority 0.99, 0.33 × 2, 0.18, 0.14; U, majority 0.32 × 2, 0.17 × 2, 0.16, 0.12, 0.08 and minority 0.26 × 2, 0.16, 0.14 × 2, 0.12, 0.06.", "The electrons with a U may settle in several states, and this is the lowest that a search found in this cell.", "The band gap runs from the top of the valence bands at the zone-boundary point k = (0.5, 0.5, 0.5) in the majority spin to the bottom of the conduction bands at the zone-boundary point k = (0, 0, 1) in the other. The least direct gap within one spin lies at a point near k = (0.73, 0, 0). Here k is in the reciprocal axes of the conventional cell."]}, "run_times": {"relaxation_and_ground_state": ["The learned potential PET-OMat, first guess at the structure, which DFT may not use (12 atoms): 7 s on 4 vCPUs (AMD EPYC).", "r²SCAN+U single point, 15 runs: from 24 s (12 atoms, 4×4×4 k-mesh, light settings) to 5.5 min (48 atoms, 16 k-points, spin-polarised, light settings) on 4 vCPUs (Intel Xeon), summing to 21 min.", "r²SCAN+U single point (24 atoms, 128 k-points, spin-polarised): 4.7 min on 16 vCPUs (Intel Xeon).", "r²SCAN+U search for the lowest filling of the orbitals, 2 runs (12 atoms, 3×3×3 k-mesh, spin-polarised, light settings): 26 to 92 s each on 4 vCPUs (Intel Xeon).", "r²SCAN+U relaxation (12 atoms, 4×4×4 k-mesh, spin-polarised, 6 steps): 2.7 min on 4 vCPUs (Intel Xeon).", "r²SCAN+U single point with band energies, 3 runs (12 atoms, 256 k-points, spin-polarised): from 16 s (bands at 45 k-points) to 49 s (bands at 60 k-points) on 16 vCPUs, summing to 1.8 min.", "r²SCAN+U single point with band energies (12 atoms, 32 k-points, bands at 16 k-points, spin-polarised): 60 s on 4 vCPUs (Intel Xeon).", "r²SCAN+U+SOC single point with band energies (12 atoms, 32 k-points, bands at 16 k-points): 62 s on 16 vCPUs (Intel Xeon).", "Together these used 3.8 vCPU-hours."]}}